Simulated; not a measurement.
{"material": "amorphous SiO₂/largely crystalline HfO₂ with an oxide layer of 75% B and 25% Nb", "family": "dipole layers between amorphous silica and largely crystalline hafnia", "design": {"dopant": "Nb", "codopant": "B", "share": 75}, "added_cations_1e14_per_cm2": {"B": 5.44, "Nb": 1.81}, "method": "Learned potentials made this structure. NEP89 quenched the two films, and PET-MAD relaxed them, and then, with every mass set to 25 u, melted the middle of the stack at 5000 K, held it at 3200 K for 4.5 ps, cooled it to 1400 K in 9 ps and then to 100 K, and relaxed it. r²SCAN at 500 eV (PAW, Γ point, dipole correction) then relaxed it for up to 12 steps, towards 0.12 eV/Å. Atoms tagged 0 stayed where the potentials put them, and those tagged 2 moved as one body. The undoped stacks' and crystalline oxides' values were calculated beforehand in the DFT code, with the same PAW files. A threshold shift is the vacuum step of a blank, which is the same stack with a layer of HfO₂, less this stack's.", "check_against_measurements": "This method missed its check: for six elements, differences between mean shifts were 0.32 V off, where 0.25 was allowed and predicting no change gives 0.44. That supports a large change's direction, and not its size. The other quantities are unchecked. No measured shift was compared for B. No measured shift was compared for Nb.", "limits": "There is no silicon channel, gate metal or fixed charge, and the layer was put at the interface by hand. The potentials have no explicit long-range electrostatics. PET-MAD's energies favour large dipoles more than r²SCAN's do, so it probably exaggerates differences between layers. The slab's free faces can set its gap. The melt's height is fixed by an assumed volume for each oxide, which the added thickness mostly repeats.", "note": "This is one small glass. Its step scatters from glass to glass by 0.6 to 1.2 V, depending on the layer, so only the mean of many is a prediction. A state's shares are as the DFT code divides it among the atoms, and another division would give other shares.", "zero_of_the_shifts": "The blank only adds HfO₂ to HfO₂, which should shift nothing, yet its vacuum step lies 0.26 ± 0.05 V from that of the stack with no layer, for an unknown cause. So the zero of these shifts is unsure by about that much, and those from the blank were mostly more negative than the measured ones. This layer's mean shift is negative from the blank and positive from the stack with no layer, so the calculation doesn't show which way it moves a threshold.", "threshold_shift_of_all_cells_V": {"mean": -0.099, "standard_error": 0.079, "cells": 126, "mean_from_the_stack_with_no_layer": 0.168}, "r2SCAN": {"vacuum_step_hafnia_less_silica_eV": -0.912, "slab_gap_eV": 4.109, "highest_filled_state_shares": {"O": 0.95, "Si": 0.0, "Hf": 0.04, "B": 0.01, "Nb": 0.0}, "lowest_empty_state_shares": {"O": 0.48, "Si": 0.0, "Hf": 0.52, "B": 0.0, "Nb": 0.01}, "threshold_shift_V": -0.696, "largest_force_left_eV_per_angstrom": 0.104, "dopants": {"B": {"effective_coordination_number": 2.94, "oxygen_bond_angstrom": 1.369, "share_of_its_oxygens_on_Si": 0.12, "share_of_its_oxygens_on_Hf": 0.81}, "Nb": {"effective_coordination_number": 4.14, "oxygen_bond_angstrom": 1.888, "share_of_its_oxygens_on_Si": 0.11, "share_of_its_oxygens_on_Hf": 0.89}}, "Si_O_Si_bridges": 46, "oxygens_on_one_Si": 4, "O_O_bonds": 0}, "structure_from_the_learned_potentials": {"cell_angstrom": [10.5, 10.5, 29.0], "elements": "O O O Si O Si O Si O O O Si Si O Si O Si O O Si O O O Si Si O O O Si Si O Si O Si O Si O Si O Si O O Si O Si O O O O Si O O O O O O O O O O Si O Si O Si O O O O O Si O Hf Hf O Hf O O O O O O Hf O Hf Hf O Hf O Hf O O O O O Hf Hf Hf O O Hf O Hf O O O O Hf Hf O O O Hf O O O Hf O O Hf O O O Hf O O O O O O Hf O Hf O O O Hf O O Hf O O Hf O O B O O O B Nb O Nb B B O O O O O O B O B O O", "tags": "1110100110100011111010010000001110010101011001001011010100111100100011102221121221221211112211121112121211212121221211222122212121112122121212211111111111111111111111", "positions_angstrom": [[2.728, 5.662, 9.985], [3.942, 1.591, 12.474], [4.669, 0.467, 9.943], [3.048, 6.274, 8.523], [6.015, 6.29, 10.119], [3.704, 4.766, 6.058], [3.866, 1.414, 7.568], [5.223, 9.803, 10.934], [8.91, 8.673, 11.785], [5.513, 8.206, 5.443], [6.521, 4.974, 12.184], [8.765, 9.824, 6.376], [5.03, 0.634, 8.385], [2.208, 0.648, 5.619], [2.342, 9.19, 11.374], [6.473, 10.108, 11.91], [5.659, 7.431, 9.039], [7.84, 9.441, 13.983], [8.542, 1.546, 9.882], [8.962, 6.721, 6.567], [4.262, 6.584, 12.027], [8.94, 5.704, 7.847], [10.147, 10.12, 5.531], [2.76, 6.248, 11.503], [7.987, 1.631, 8.362], [7.657, 6.452, 5.596], [0.04, 3.918, 9.004], [5.44, 9.821, 7.494], [5.764, 9.775, 5.886], [8.961, 4.293, 8.643], [3.908, 9.345, 11.792], [7.461, 8.931, 12.531], [0.971, 1.533, 8.957], [3.611, 1.467, 5.968], [2.461, 5.691, 5.455], [5.838, 6.366, 11.742], [8.666, 0.412, 7.566], [9.069, 1.964, 11.348], [1.766, 6.825, 7.702], [1.003, 10.431, 9.1], [6.324, 6.992, 7.64], [7.911, 4.288, 9.926], [3.955, 2.82, 11.375], [6.371, 1.542, 8.435], [6.106, 6.777, 6.035], [9.323, 0.635, 12.273], [8.414, 3.063, 7.713], [5.112, 5.533, 5.632], [2.277, 9.871, 9.911], [1.471, 6.856, 6.093], [5.952, 8.779, 9.877], [10.227, 9.934, 9.977], [4.819, 0.511, 5.291], [3.804, 4.095, 12.368], [8.879, 8.308, 6.972], [5.456, 3.082, 10.715], [3.632, 4.993, 7.678], [3.628, 3.132, 5.645], [1.058, 9.788, 12.227], [0.038, 2.657, 11.233], [10.043, 9.806, 11.583], [6.633, 7.551, 12.478], [1.202, 9.896, 6.038], [1.726, 8.403, 5.558], [6.899, 3.793, 11.142], [1.096, 9.805, 7.642], [4.09, 7.516, 8.721], [7.354, 10.024, 5.559], [7.866, 2.8, 12.029], [2.569, 2.903, 10.421], [0.976, 2.847, 9.903], [10.402, 6.494, 5.825], [4.088, 9.382, 23.275], [9.345, 9.378, 23.287], [5.234, 0.63, 23.709], [9.351, 9.439, 19.701], [1.47, 4.238, 20.047], [0.308, 2.378, 21.89], [1.884, 5.331, 12.536], [5.56, 5.881, 21.89], [5.231, 4.132, 23.704], [8.736, 2.084, 17.662], [4.084, 5.879, 23.274], [8.091, 2.378, 21.704], [2.559, 9.362, 19.449], [1.426, 0.63, 22.172], [6.957, 4.104, 20.101], [8.679, 0.426, 14.921], [9.347, 4.674, 19.14], [0.37, 5.92, 19.462], [0.311, 9.379, 21.892], [8.086, 5.881, 21.703], [3.035, 7.82, 15.818], [4.615, 2.699, 15.485], [4.401, 4.984, 19.04], [1.42, 7.628, 22.168], [7.966, 2.318, 19.53], [4.719, 3.718, 17.429], [5.771, 10.164, 17.964], [2.794, 0.634, 23.647], [0.99, 0.274, 17.007], [10.488, 7.624, 23.702], [4.359, 9.081, 16.574], [5.23, 7.63, 23.705], [2.7, 4.087, 16.933], [6.26, 7.25, 20.072], [8.049, 0.63, 23.665], [1.205, 3.385, 15.71], [4.085, 2.379, 23.277], [6.572, 2.832, 17.646], [2.833, 5.876, 21.685], [9.273, 0.865, 19.972], [1.422, 4.128, 22.17], [2.839, 9.39, 21.687], [6.525, 0.852, 19.91], [5.566, 9.382, 21.895], [2.178, 2.467, 19.351], [1.023, 2.165, 17.661], [2.791, 4.131, 23.643], [9.342, 2.375, 23.287], [0.306, 5.876, 21.887], [1.696, 7.558, 20.138], [8.045, 7.63, 23.66], [6.676, 4.13, 22.186], [10.487, 4.126, 23.704], [4.686, 5.664, 16.476], [2.838, 2.377, 21.686], [2.053, 1.343, 15.424], [2.791, 7.632, 23.637], [9.314, 7.269, 19.658], [7.721, 5.868, 19.376], [7.353, 0.103, 16.331], [9.34, 5.876, 23.286], [1.709, 0.679, 20.08], [8.044, 4.129, 23.66], [8.094, 9.387, 21.704], [4.321, 6.57, 19.984], [10.492, 0.627, 23.707], [3.854, 7.912, 18.586], [6.68, 0.631, 22.189], [5.835, 7.756, 16.439], [5.565, 2.38, 21.896], [6.675, 7.631, 22.187], [2.8, 10.083, 17.495], [3.919, 2.35, 18.581], [9.206, 3.09, 15.344], [1.275, 6.332, 17.767], [0.521, 9.507, 18.568], [8.01, 9.411, 18.301], [5.485, 0.16, 19.27], [3.688, 1.539, 14.458], [6.772, 5.86, 17.596], [2.573, 6.11, 16.45], [7.123, 10.033, 17.515], [5.814, 6.46, 16.823], [4.315, 10.382, 19.793], [1.54, 5.442, 15.165], [4.38, 10.404, 15.019], [10.171, 10.074, 15.743], [9.978, 2.14, 14.724], [2.217, 3.309, 13.9], [7.686, 2.527, 16.935], [1.964, 7.637, 11.387], [2.584, 4.25, 12.993], [7.859, 2.679, 15.543], [9.822, 4.143, 15.874]]}, "structure_after_r2SCAN": {"cell_angstrom": [10.5, 10.5, 29.0], "elements": "O O O Si O Si O Si O O O Si Si O Si O Si O O Si O O O Si Si O O O Si Si O Si O Si O Si O Si O Si O O Si O Si O O O O Si O O O O O O O O O O Si O Si O Si O O O O O Si O Hf Hf O Hf O O O O O O Hf O Hf Hf O Hf O Hf O O O O O Hf Hf Hf O O Hf O Hf O O O O Hf Hf O O O Hf O O O Hf O O Hf O O O Hf O O O O O O Hf O Hf O O O Hf O O Hf O O Hf O O B O O O B Nb O Nb B B O O O O O O B O B O O", "tags": "1110100110100011111010010000001110010101011001001011010100111100100011102221121221221211112211121112121211212121221211222122212121112122121212211111111111111111111111", "positions_angstrom": [[2.731, 5.666, 9.979], [3.752, 1.697, 12.517], [4.7, 0.467, 9.943], [3.048, 6.274, 8.523], [6.006, 6.274, 10.113], [3.704, 4.766, 6.058], [3.866, 1.414, 7.568], [5.255, 9.806, 10.928], [8.949, 8.674, 11.848], [5.513, 8.206, 5.443], [6.496, 4.975, 12.182], [8.765, 9.824, 6.376], [5.03, 0.634, 8.385], [2.208, 0.648, 5.619], [2.374, 9.285, 11.363], [6.524, 10.113, 11.874], [5.658, 7.422, 9.039], [7.768, 9.487, 14.002], [8.546, 1.536, 9.874], [8.962, 6.721, 6.567], [4.265, 6.645, 12.007], [8.94, 5.704, 7.847], [10.147, 10.12, 5.531], [2.764, 6.342, 11.455], [7.987, 1.631, 8.362], [7.657, 6.452, 5.596], [0.04, 3.918, 9.004], [5.44, 9.821, 7.494], [5.764, 9.775, 5.886], [8.961, 4.293, 8.643], [3.937, 9.404, 11.803], [7.48, 8.935, 12.55], [0.913, 1.545, 8.942], [3.611, 1.467, 5.968], [2.461, 5.691, 5.455], [5.837, 6.379, 11.738], [8.666, 0.412, 7.566], [9.043, 1.968, 11.344], [1.766, 6.825, 7.702], [0.995, 10.449, 9.098], [6.324, 6.992, 7.64], [7.889, 4.273, 9.921], [3.864, 2.887, 11.4], [6.371, 1.542, 8.435], [6.106, 6.777, 6.035], [9.31, 0.644, 12.262], [8.414, 3.063, 7.713], [5.112, 5.533, 5.632], [2.304, 10.0, 9.917], [1.471, 6.856, 6.093], [5.961, 8.765, 9.875], [10.251, 9.913, 9.999], [4.819, 0.511, 5.291], [3.676, 4.192, 12.347], [8.879, 8.308, 6.972], [5.381, 3.106, 10.755], [3.632, 4.993, 7.678], [3.628, 3.132, 5.645], [1.085, 9.831, 12.242], [0.005, 2.671, 11.231], [10.065, 9.818, 11.612], [6.656, 7.554, 12.461], [1.202, 9.896, 6.038], [1.726, 8.403, 5.558], [6.853, 3.79, 11.134], [1.096, 9.805, 7.642], [4.09, 7.516, 8.721], [7.354, 10.024, 5.559], [7.807, 2.773, 12.009], [2.524, 2.935, 10.393], [0.944, 2.85, 9.9], [10.402, 6.494, 5.825], [3.551, 9.768, 23.168], [8.808, 9.763, 23.18], [4.698, 1.014, 23.602], [8.818, 9.813, 19.615], [0.97, 4.615, 19.949], [-0.228, 2.762, 21.784], [1.816, 5.515, 12.489], [5.023, 6.266, 21.783], [4.694, 4.517, 23.597], [8.354, 2.291, 17.56], [3.547, 6.264, 23.168], [7.554, 2.763, 21.597], [2.053, 9.751, 19.385], [0.889, 1.014, 22.066], [6.391, 4.474, 19.998], [8.321, 0.657, 14.841], [8.806, 4.968, 19.106], [-0.145, 6.264, 19.337], [-0.226, 9.764, 21.785], [7.549, 6.266, 21.597], [2.57, 8.121, 15.761], [4.281, 2.955, 15.485], [3.832, 5.412, 18.892], [0.884, 8.013, 22.062], [7.549, 2.735, 19.418], [4.385, 4.088, 17.34], [5.298, 10.586, 17.85], [2.258, 1.019, 23.541], [0.518, 0.68, 17.015], [9.951, 8.009, 23.595], [3.872, 9.358, 16.599], [4.693, 8.015, 23.599], [2.346, 4.397, 16.797], [5.74, 7.603, 19.958], [7.512, 1.015, 23.559], [0.849, 3.664, 15.618], [3.548, 2.764, 23.17], [6.24, 3.164, 17.557], [2.297, 6.261, 21.579], [8.777, 1.229, 19.928], [0.885, 4.512, 22.063], [2.303, 9.775, 21.58], [6.041, 1.26, 19.814], [5.029, 9.767, 21.789], [1.805, 2.88, 19.288], [0.641, 2.594, 17.598], [2.254, 4.516, 23.536], [8.806, 2.76, 23.18], [-0.231, 6.262, 21.78], [1.178, 7.91, 20.028], [7.508, 8.015, 23.554], [6.139, 4.515, 22.079], [9.951, 4.511, 23.598], [4.235, 5.989, 16.288], [2.301, 2.762, 21.579], [1.656, 1.639, 15.404], [2.255, 8.017, 23.531], [8.788, 7.611, 19.522], [7.189, 6.221, 19.298], [6.878, 0.404, 16.158], [8.803, 6.261, 23.179], [1.236, 1.101, 19.961], [7.508, 4.514, 23.553], [7.558, 9.772, 21.598], [3.772, 6.938, 19.908], [9.955, 1.012, 23.6], [3.354, 8.304, 18.524], [6.143, 1.016, 22.083], [5.391, 8.078, 16.45], [5.028, 2.765, 21.79], [6.138, 8.016, 22.08], [2.305, 10.437, 17.44], [3.563, 2.773, 18.529], [8.836, 3.339, 15.219], [0.798, 6.57, 17.655], [0.023, 9.889, 18.548], [7.52, 9.813, 18.189], [5.007, 0.578, 19.164], [3.337, 1.787, 14.479], [6.24, 6.071, 17.5], [2.124, 6.394, 16.333], [6.635, 10.414, 17.379], [5.336, 6.76, 16.722], [3.833, 10.773, 19.683], [1.134, 5.71, 15.025], [3.963, 10.648, 15.038], [9.77, 10.387, 15.755], [9.598, 2.391, 14.579], [1.989, 3.509, 13.848], [7.328, 2.786, 16.826], [2.008, 7.736, 11.245], [2.447, 4.401, 12.947], [7.492, 2.946, 15.441], [9.453, 4.387, 15.762]]}, "run_times": ["melt and quench of 2 cells with the learned potential PET-MAD, 64 runs (166 atoms): 2,622 to 7,358 s each on 4 vCPUs (AMD EPYC, Intel Xeon).", "r²SCAN relaxation, 128 runs (166 atoms): 108 to 1,376 s each on 16 vCPUs (AMD EPYC, Intel Xeon).", "HSE06 single point, 4 runs (166 atoms): 600 to 848 s each on 16 vCPUs (AMD EPYC, Intel Xeon)."]}